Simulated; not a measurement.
{"formula": "MnFe2F6", "space_group": "P4_2/mnm", "property": "Bader charges", "method": {"name": "r²SCAN+U (U = 1.7 eV on Mn and 2.5 eV on Fe), with Bader's analysis of the density", "program": "our DFT code", "known_error": "In our tests on over 100 crystals, our DFT code's and VASP's mean charges of an element differed by 0.01 e in the median, and by about 0.3 e at most, in perchlorates, where our DFT code's match a calculation with all the electrons."}, "notes": ["A Bader charge is not an oxidation state: in a salt it's usually smaller, and in an alloy it also counts how the atoms share the space.", "Our own script averages the atoms' charges, and gives any maximum of the density on a bond between two like atoms of a non-metal or metalloid to those atoms.", "The remaining notes are on the crystal's structure and ground state.", "In our tests on five chlorides and bromides, the gap in r²SCAN with a U was up to 1.5 eV too narrow. We have tested no fluoride, whose gap may be several eV too narrow.", "r²SCAN+U can choose the wrong magnetic order, or give one to a crystal that really has none."], "structure": {"cell": {"a": 4.768, "c": 9.95}, "sites": [["Mn", "2a", 0, 0, 0], ["Fe", "4e", 0, 0, 0.3334], ["F", "4f", 0.3071, 0.3071, 0], ["F", "8j", 0.2986, 0.2986, 0.3322]], "relaxed_in": "r²SCAN+U (U = 1.7 eV on Mn and 2.5 eV on Fe)", "starting_structure": "a calculated one from the Alexandria database"}, "values": {"mean_charges_e": {"Mn": 1.66, "Fe": 1.61, "F": -0.81}, "mean_basin_volumes_Å3": {"Mn": 10.1, "Fe": 9.9, "F": 13.9}}, "ground_state": {"method": "r²SCAN+U", "program": "our DFT code", "energy_above_hull_meV_per_atom": 2, "magnetic_order": "antiferromagnetic"}, "run_times": {"this_property": ["Our DFT code, r²SCAN+U single point with Bader charges (18 atoms, 192 k-points, spin-polarised): 25 s on 16 vCPUs (AMD EPYC)."]}}